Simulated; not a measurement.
{"formula": "Rb2Nb6VCl18", "space_group": "R-3", "property": "phonon spectrum", "method": {"name": "harmonic phonons by finite displacements in r²SCAN+U", "program": "The DFT code for the forces and phonopy 4.13 for the interpolation, with our own scripts for the force constants and sums", "known_error": "In our tests of r²SCAN on magnetic insulators, mostly with a U, the highest optical frequency at Γ, without any longitudinal shift, was typically 1% from the measured one and at worst 35% (17 crystals), and the entropy, which lacks the spins' part, up to 22% too low (4)."}, "notes": ["The force constants are from frozen waves at 4 distinct wavevectors, on a superlattice that is at least 18 Å across.", "The LO–TO splitting is from Born charges and ε∞ found by perturbation theory with PBEsol+U, on the crystal as relaxed in PBEsol+U, with a U of 2.4 eV on V, so the longitudinal modes and the highest frequency are less sure than the rest.", "The sums over the modes are given whether or not the crystal survives to each temperature, and leave out anharmonicity, thermal expansion and the spins' part.", "An instability between the calculated wavevectors could be missed, as could a weak one to a uniform strain.", "The Debye temperature is that of a Debye spectrum with the same mean frequency, and can lie far from the usual one, which rests on the sound waves.", "The dispersion's lines are in the reciprocal axes of the conventional cell, and run from Γ up to the wave that doubles the primitive cell. A point with * is interpolated, which is least sure for the lowest branches, and can make a real mode imaginary. At ζ = 0 the longitudinal modes have their shift for that direction.", "Wavevectors q are in the reciprocal axes of the conventional cell.", "The remaining notes are on the crystal's structure and ground state.", "In our tests on five chlorides and bromides, the gap in r²SCAN with a U was up to 1.5 eV too narrow.", "r²SCAN+U can choose the wrong magnetic order, or give one to a crystal that really has none."], "caution": "The crystal's structure or ground state is in some doubt; see the notes after the results.", "structure": {"cell": {"a": 9.256, "c": 25.409}, "sites": [["Rb", "6c", 0, 0, 0.277], ["Nb", "18f", 0.045, 0.2009, 0.5469], ["V", "3a", 0, 0, 0], ["Cl", "18f", 0.0242, 0.2374, 0.9418], ["Cl", "18f", 0.0471, 0.2469, 0.1672], ["Cl", "18f", 0.0521, 0.2364, 0.3894]], "relaxed_in": "r²SCAN+U (U = 1 eV on V)", "starting_structure": "a calculated one from the Materials Cloud three-dimensional crystals database, as copied in the data set Massive Atomic Diversity"}, "values": {"has_imaginary_modes": false, "highest_frequency_cm-1": 369, "optical_frequencies_at_gamma_cm-1": [57, 57, 57, 57, 62, 67, 67, 68, 80, 112, 112, 115, 115, 116, 116, 120, 121, 121, 130, 134, 136, 147, 147, 148, 152, 152, 153, 153, 156, 157, 158, 158, 165, 166, 168, 168, 169, 169, 175, 178, 178, 182, 192, 192, 207, 207, 218, 219, 219, 228, 229, 233, 236, 236, 248, 248, 253, 263, 264, 264, 272, 275, 275, 282, 282, 283, 312, 312, 327, 327, 333, 336, 336, 338, 352, 364, 364, 369], "frequencies_at_zone_boundary_cm-1": {"q = (1/2, 0, 1/2)": [36, 43, 50, 52, 53, 60, 60, 61, 64, 66, 71, 71, 108, 110, 110, 112, 115, 116, 119, 121, 126, 127, 137, 137, 142, 144, 147, 149, 151, 151, 152, 155, 156, 158, 161, 162, 164, 164, 168, 169, 170, 171, 176, 181, 189, 201, 206, 207, 209, 215, 218, 224, 227, 227, 230, 238, 245, 249, 251, 252, 253, 263, 264, 273, 277, 281, 282, 282, 284, 309, 312, 328, 330, 334, 338, 341, 349, 354, 360, 362, 367], "q = (0, 0, 3/2)": [37, 37, 45, 45, 61, 61, 61, 65, 66, 66, 66, 76, 109, 109, 112, 113, 113, 116, 116, 125, 125, 129, 131, 138, 147, 147, 150, 150, 150, 153, 153, 154, 155, 155, 158, 162, 162, 166, 170, 171, 171, 173, 176, 176, 180, 206, 206, 209, 209, 218, 218, 226, 227, 228, 228, 237, 243, 249, 249, 253, 255, 264, 264, 276, 276, 281, 281, 282, 283, 308, 308, 332, 332, 338, 339, 339, 349, 349, 360, 360, 368], "q = (0, 1/2, 1)": [41, 43, 50, 53, 55, 60, 61, 61, 65, 67, 69, 72, 103, 106, 110, 116, 117, 120, 120, 121, 123, 129, 129, 135, 143, 147, 147, 149, 152, 153, 153, 155, 157, 158, 160, 164, 166, 167, 167, 168, 168, 177, 180, 181, 182, 193, 196, 206, 215, 216, 218, 219, 226, 234, 235, 236, 237, 249, 250, 250, 253, 263, 270, 274, 277, 278, 281, 281, 283, 307, 313, 329, 333, 336, 342, 342, 348, 352, 356, 360, 368]}, "dispersion_cm-1": {"(ζ, 0, 0)": {"ζ = 0": [0, 0, 0, 57, 57, 57, 62, 62, 67, 67, 68, 80, 112, 112, 115, 115, 116, 116, 120, 121, 121, 130, 134, 136, 147, 147, 148, 152, 153, 153, 153, 156, 157, 158, 158, 165, 166, 168, 168, 169, 169, 175, 178, 178, 182, 192, 193, 207, 207, 218, 219, 228, 229, 233, 234, 236, 236, 248, 248, 253, 263, 264, 264, 272, 275, 279, 282, 282, 283, 312, 312, 327, 327, 333, 336, 338, 346, 352, 364, 364, 369], "ζ = 3/4*": [35, 37, 49, 52, 55, 59, 60, 63, 64, 68, 69, 74, 105, 108, 112, 113, 116, 118, 120, 122, 124, 129, 131, 137, 145, 146, 149, 149, 150, 152, 154, 155, 156, 157, 159, 162, 164, 166, 168, 169, 170, 173, 176, 181, 184, 195, 206, 207, 209, 218, 219, 225, 227, 229, 233, 235, 242, 248, 249, 252, 255, 264, 265, 275, 277, 281, 281, 282, 282, 309, 310, 330, 333, 336, 339, 340, 346, 350, 361, 364, 365], "ζ = 3/2": [41, 43, 50, 53, 55, 60, 61, 61, 65, 67, 69, 72, 103, 106, 110, 116, 117, 120, 120, 121, 123, 129, 129, 135, 143, 147, 147, 149, 152, 153, 153, 155, 157, 158, 160, 164, 166, 167, 167, 168, 168, 177, 180, 181, 182, 193, 196, 206, 215, 216, 218, 219, 226, 234, 235, 236, 237, 249, 250, 250, 253, 263, 270, 274, 277, 278, 281, 281, 283, 307, 313, 329, 333, 336, 342, 342, 348, 352, 356, 360, 368]}, "(ζ, ζ, 0)": {"ζ = 0": [0, 0, 0, 57, 57, 57, 62, 62, 67, 67, 68, 80, 112, 112, 115, 115, 116, 116, 120, 121, 121, 130, 134, 136, 147, 147, 148, 152, 153, 153, 153, 156, 157, 158, 158, 165, 166, 168, 168, 169, 169, 175, 178, 178, 182, 192, 193, 207, 207, 218, 219, 228, 229, 233, 234, 236, 236, 248, 248, 253, 263, 264, 264, 272, 275, 279, 282, 282, 283, 312, 312, 327, 327, 333, 336, 338, 346, 352, 364, 364, 369], "ζ = 1/3*": [42, 47, 49, 52, 54, 58, 60, 61, 67, 67, 69, 71, 104, 105, 111, 114, 117, 118, 119, 122, 124, 128, 135, 140, 142, 143, 147, 149, 151, 151, 153, 153, 155, 158, 160, 163, 164, 168, 168, 169, 170, 173, 179, 180, 188, 198, 200, 207, 208, 215, 219, 226, 226, 229, 233, 234, 243, 249, 250, 251, 253, 263, 267, 274, 277, 281, 281, 282, 282, 308, 312, 329, 333, 335, 339, 345, 347, 348, 359, 364, 365], "ζ = 1/2": [41, 43, 50, 53, 55, 60, 61, 61, 65, 67, 69, 72, 103, 106, 110, 116, 117, 120, 120, 121, 123, 129, 129, 135, 143, 147, 147, 149, 152, 153, 153, 155, 157, 158, 160, 164, 166, 167, 167, 168, 168, 177, 180, 181, 182, 193, 196, 206, 215, 216, 218, 219, 226, 234, 235, 236, 237, 249, 250, 250, 253, 263, 270, 274, 277, 278, 281, 281, 283, 307, 313, 329, 333, 336, 342, 342, 348, 352, 356, 360, 368]}, "(0, 0, ζ)": {"ζ = 0": [0, 0, 0, 57, 57, 57, 57, 62, 67, 67, 73, 80, 112, 112, 115, 115, 116, 116, 120, 121, 121, 130, 135, 136, 147, 147, 148, 152, 152, 153, 153, 156, 158, 158, 158, 166, 167, 168, 168, 169, 169, 175, 178, 178, 182, 192, 192, 207, 207, 219, 219, 228, 229, 233, 236, 236, 236, 248, 248, 253, 263, 264, 264, 275, 275, 276, 282, 282, 283, 312, 312, 327, 327, 336, 336, 338, 343, 352, 364, 364, 369], "ζ = 3/4*": [23, 23, 40, 52, 52, 60, 60, 62, 66, 66, 71, 79, 111, 111, 114, 114, 117, 117, 117, 122, 122, 129, 133, 136, 147, 147, 149, 151, 151, 155, 155, 155, 157, 157, 158, 162, 162, 166, 168, 169, 169, 174, 177, 177, 181, 200, 200, 207, 207, 218, 218, 226, 228, 233, 233, 236, 239, 248, 248, 253, 260, 264, 264, 276, 276, 280, 281, 281, 283, 310, 310, 330, 330, 337, 337, 338, 345, 352, 363, 363, 368], "ζ = 3/2": [37, 37, 45, 45, 61, 61, 61, 65, 66, 66, 66, 76, 109, 109, 112, 113, 113, 116, 116, 125, 125, 129, 131, 138, 147, 147, 150, 150, 150, 153, 153, 154, 155, 155, 158, 162, 162, 166, 170, 171, 171, 173, 176, 176, 180, 206, 206, 209, 209, 218, 218, 226, 227, 228, 228, 237, 243, 249, 249, 253, 255, 264, 264, 276, 276, 281, 281, 282, 283, 308, 308, 332, 332, 338, 339, 339, 349, 349, 360, 360, 368]}}, "density_of_states": {"bin_width_cm-1": 20, "percent_of_modes": [0, 1, 7, 7, 0, 9, 6, 13, 10, 4, 6, 7, 6, 6, 4, 2, 5, 4, 3]}, "mean_frequency_cm-1": 191, "mean_frequency_by_element_cm-1": {"Rb": 60, "Nb": 212, "V": 172, "Cl": 199}, "debye_temperature_of_the_mean_frequency_K": 366, "widest_gap_cm-1": 23, "branch_groups": [{"branches": 12, "range_cm-1": [0, 80], "kinetic_energy_percent": {"Rb": 49, "Cl": 31, "Nb": 19}}, {"branches": 57, "range_cm-1": [100, 284], "kinetic_energy_percent": {"Cl": 74, "Nb": 21}}, {"branches": 2, "range_cm-1": [307, 313], "kinetic_energy_percent": {"Cl": 96}}, {"branches": 10, "range_cm-1": [327, 369], "kinetic_energy_percent": {"Cl": 64, "Nb": 36}}], "zero_point_energy_meV_per_atom": 35.5, "vibrational_free_energy_meV_per_atom": {"50 K": 35, "100 K": 31, "200 K": 14, "298 K": -14, "600 K": -142, "1000 K": -370}, "vibrational_entropy_J_per_K_mol_atoms": {"50 K": 3.4, "100 K": 10.3, "200 K": 22.8, "298 K": 31.6, "600 K": 48.2, "1000 K": 60.8}, "isochoric_heat_capacity_J_per_K_mol_atoms": {"50 K": 6.2, "100 K": 14.2, "200 K": 20.9, "298 K": 23.0, "600 K": 24.4, "1000 K": 24.8}, "isochoric_specific_heat_at_298_K_J_per_g_K": 0.437, "mean_on_site_force_constant_N_per_m": {"Rb": 20, "Nb": 294, "V": 97, "Cl": 97}, "rms_displacement_along_one_axis_at_298_K_Å": {"Rb": 0.165, "Nb": 0.085, "V": 0.095, "Cl": 0.113}, "rms_displacement_along_one_axis_at_0_K_Å": {"Rb": 0.059, "Nb": 0.035, "V": 0.047, "Cl": 0.055}, "rms_displacement_by_axis_at_298_K_Å": {"Rb": {"c": 0.151, "perpendicular to c": 0.172}, "Nb": {"c": 0.083, "perpendicular to c": 0.085}, "V": {"c": 0.094, "perpendicular to c": 0.096}, "Cl": {"c": 0.114, "perpendicular to c": 0.113}}}, "ground_state": {"method": "r²SCAN+U", "program": "dft", "energy_above_hull_meV_per_atom": 0, "magnetic_order": "ferromagnetic", "kind_of_order_is_decided_in_this_method": false}, "notes_on_the_results": {"notes": ["The optical frequencies at Γ are without the shift of the longitudinal modes, which takes none above the highest.", "The zone's boundary is listed only where a wave doubles the cell. The softest mode there has 34% of its kinetic energy on Nb, 33% on Cl and 33% on Rb. Rb moves furthest.", "The forces are those of its calculated ferromagnetic order at 0 K.", "The remaining notes are on the crystal's structure and ground state.", "The magnetic order is undecided, since the lowest states are too close to rank with confidence. The spins lie 9.3 Å or more apart and hardly couple, so they would be paramagnetic at all but the lowest temperatures."]}, "run_times": {"this_property": ["r²SCAN+U single point, 127 runs (spin-polarised): from 34 s (27 atoms, 4×4×4 k-mesh) to 3.9 min (54 atoms, 32 k-points) on 16 vCPUs (AMD EPYC), summing to 5.3 h.", "PBEsol+U single point (27 atoms, 16 k-points, spin-polarised): 24 s on 4 vCPUs (AMD EPYC).", "PBEsol+U single point (27 atoms, 4×4×4 k-mesh, spin-polarised): 14 s on 16 vCPUs (AMD EPYC).", "PBEsol+U relaxation (27 atoms, 16 k-points, spin-polarised, 6 steps): 14 s on 16 vCPUs (AMD EPYC).", "PBEsol+U single point with band energies, 2 runs (27 atoms, 4×4×4 k-mesh, spin-polarised): 16 s (bands at 3 k-points) and 30 s (bands at 38 k-points) on 16 vCPUs (AMD EPYC).", "PBEsol+U DFPT permittivity and Born charges with their ground state (27 atoms, 50 k-points, further k-points of its own for the field's response, spin-polarised): 3.0 min on 16 vCPUs (AMD EPYC).", "phonopy, phonon spectrum and thermal properties from given force constants (27 atoms): 19 s on 4 vCPUs (Intel Xeon).", "phonopy, phonon density of states from given force constants (27 atoms): 7 s on 4 vCPUs (Intel Xeon).", "phonopy, phonon dispersion from given force constants (27 atoms): 2 s on 4 vCPUs (Intel Xeon).", "Together these used 86 vCPU-hours."]}}